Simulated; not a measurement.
{"formula": "Ti2AlN", "space_group": "P6_3/mmc", "property": "thermal expansion", "method": {"name": "the quasi-harmonic approximation to first order (Grüneisen's relation), by finite displacements in r²SCAN", "program": "The DFT code for the forces and stresses, with our own scripts for the phonons and their sums", "known_error": "In our test of r²SCAN on 24 metals, mostly elements, the mean coefficient near 300 K was typically 10% from the measured one, and nine in ten were within 27%, while along an axis r²SCAN and PBEsol differed by up to 7 × 10⁻⁶/K in seven metals, and by 17 in a layered one."}, "notes": ["The phonons are frozen waves at 2 special wavevectors, in supercells of up to 32 atoms, with the crystal pulled and pushed by up to 0.8%.", "The modes and the stiffness are kept as at 0 K, so above 300 K a real crystal's coefficient usually rises further than these do.", "The full quasi-harmonic approximation, which lets the crystal soften as it swells, is no surer than the first order. Here it takes each frequency as a straight line in the strain, which raised its value by 1 to 8% in our test on seven cubic crystals.", "In our test, a finer set of wavevectors typically moved the Grüneisen parameter of a group of modes by under 0.1, but by up to 0.4, and its mean frequency by up to 6%.", "In a metal the axes are much less sure than their mean.", "Left out are defects, melting and other changes of phase, and any anharmonicity beyond the modes' shift with strain.", "The electrons are smeared by 0.25 eV, which weakens any anomaly that comes from the Fermi surface.", "A mean coefficient is over the directions, and at one temperature unless a range is named. The bulk moduli are Reuss's bound. Those at 0 and 300 K are the static lattice's at those temperatures' volumes, so they have only the softening that comes from swelling. The modes are grouped by frequency, and their Grüneisen parameters are weighted by heat capacity. Those, the thermal pressures and any compliances are at the volume of 0 K with zero-point motion, and the mean coefficient is the thermal pressure over three times the modulus there."], "structure": {"cell": {"a": 2.977, "c": 13.607}, "sites": [["Ti", "4f", "1/3", "2/3", 0.5857], ["Al", "2c", "1/3", "2/3", 0.25], ["N", "2a", 0, 0, 0]], "relaxed_in": "r²SCAN", "starting_structure": "a calculated one from the Materials Project"}, "values": {"mean_linear_expansion_at_300_K_1e-6_per_K": 7.3, "expansion_by_axis_at_300_K_1e-6_per_K": {"a": 8.0, "b": 8.0, "c": 5.9}, "thermal_pressure_by_axis_at_300_K_MPa_per_K": {"a": 3.7, "b": 3.7, "c": 3.2}, "compliances_at_0_K_per_TPa": {"S11 + S12": 2.85, "S13": -0.82, "S33": 3.72}, "mean_linear_expansion_by_temperature_1e-6_per_K": {"100 K": 2.5, "200 K": 5.8, "300 K": 7.3, "400 K": 8.0, "500 K": 8.4, "700 K": 8.9, "1000 K": 9.2, "1300 K": 9.3}, "mean_linear_expansion_from_300_to_1000_K_1e-6_per_K": 8.6, "fully_quasi_harmonic_expansion_at_300_K_1e-6_per_K": 7.5, "electrons_part_of_expansion_1e-6_per_K": 0.1, "mean_gruneisen_parameter_at_300_K": 1.41, "mean_frequency_by_third_of_the_modes_cm-1": {"lowest": 208, "middle": 295, "highest": 523}, "gruneisen_parameter_by_third_of_the_modes": {"lowest": 1.4, "middle": 1.4, "highest": 1.4}, "part_of_mean_expansion_by_third_of_the_modes_1e-6_per_K": {"lowest": 2.8, "middle": 2.6, "highest": 1.8}, "thermal_pressure_at_300_K_MPa_per_K": 3.6, "zero_point_swelling_percent_of_volume": 0.66, "volume_at_300_K_Å3_per_atom": 13.19, "density_at_300_K_g_per_cm3": 4.3, "static_bulk_modulus_GPa": 167, "bulk_modulus_at_0_K_GPa": 163, "bulk_modulus_at_300_K_GPa": 161, "heat_capacity_at_constant_pressure_at_300_K_J_per_K_mol_atoms": 20.2, "specific_heat_at_300_K_J_per_g_K": 0.592, "electrons_part_of_heat_capacity_J_per_K_mol_atoms": 0.3}, "measured": ["The measured bulk modulus is 169 GPa, by x-ray diffraction under pressure, on a powder (Manoun et al., Journal of Physics and Chemistry of Solids, 2006).", "Measured: bulk modulus 169 GPa (MAX phase).", "Measured: density 4.31 g/cm³ (ceramic).", "Measured: density 4.3 g/cm³ (hexagonal H phase, calculated from lattice parameters).", "Measured: density 4.31 g/cm³ (H phase, 298 K, from X-ray lattice parameters).", "Measured: linear thermal expansion coefficient 10.3 10⁻⁶/K (average over a and c axes, high-temperature diffraction).", "Measured: linear thermal expansion coefficient 10.6 10⁻⁶/K (powder, in the basal plane, 298 to 1073 K, high-temperature X-ray diffraction).", "Measured: linear thermal expansion coefficient 9.3 10⁻⁶/K (H phase, along c).", "Measured: linear thermal expansion coefficient 8.8 10⁻⁶/K (211 MAX phase, polycrystal, dilatometry).", "Measured: linear thermal expansion coefficient 7 10⁻⁶/K (211 MAX phase, along c, high-temperature diffraction).", "Measured: linear thermal expansion coefficient 9.75 10⁻⁶/K (211 MAX phase, along c, high-temperature diffraction)."], "ground_state": {"method": "r²SCAN", "program": "dft", "energy_above_hull_meV_per_atom": 0, "magnetic_order": "none"}, "notes_on_the_results": {"notes": ["The wavevectors were chosen by the learned potentials PET-OMAD and PET-MAD, which give 9.8 and 7.0 × 10⁻⁶/K for the mean coefficient, on structures that the potentials relaxed and DFT didn't. In our tests such a set typically missed a denser one's mean coefficient by 1%, and one time in ten by 4%, and an axis by three times as much.", "No mode at these wavevectors has a negative Grüneisen parameter.", "In DFT the crystal passes our test of stability at the wavevectors that give these numbers, near the volume that zero-point motion gives it. It is stable throughout the zone in the learned potentials PET-OMAD, PET-MAD and PET-OMat, on structures that the potentials relaxed and DFT didn't.", "A separate calculation of its harmonic spectrum, by frozen waves, found no imaginary mode at its own wavevectors."]}, "run_times": {"this_property": ["The learned potential PET-OMAD, relaxation, and quasi-harmonic phonons in supercells (8-atom unit cell): 2.4 min on 4 vCPUs (AMD EPYC).", "The learned potential PET-MAD, relaxation, and quasi-harmonic phonons in supercells (8-atom unit cell): 2.5 min on 4 vCPUs (AMD EPYC).", "The learned potential PET-OMat, relaxation, and quasi-harmonic phonons in supercells (8-atom unit cell): 2.4 min on 4 vCPUs (AMD EPYC).", "r²SCAN single point, 12 runs (8 atoms, 1,156 k-points): 5 to 17 s each on 4 vCPUs (AMD EPYC), summing to 94 s.", "r²SCAN single point, 32 runs (32 atoms, 72 k-points): 20 to 68 s each on 16 vCPUs, summing to 21 min.", "Together these used 6.2 vCPU-hours."]}}